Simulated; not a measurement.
{"formula": "NaBe2(BO3)F2", "space_group": "C2", "property": "relaxed structure and formation energy", "method": {"name": "r²SCAN", "program": "dft", "known_error": "On oxides and halides in our tests, it missed measured formation enthalpies by 0.07 eV per atom and volumes by 1% on average. Its competing phases and elements may have used any of our builds. Put on one zero, their energies agreed within 0.13 meV per atom in nine of ten, but about one magnetic run in fifty ended in another state."}, "notes": ["A learned potential took the relaxation's first steps, and DFT finished it. No distortion of lower symmetry was looked for, except any that an order of spins or orbitals brings, so the crystal may be unstable against one.", "The hull is built from a list of measured and predicted phases of these elements, in the same method. Most of those were relaxed by a learned potential and then loosely by DFT, which in a few left the potential's cell as it was.", "A label such as Na1 counts that element's sites, in the structure's order.", "The formation energy is relative to bcc Na, hcp Be, α-rhombohedral B, O₂ molecules and F₂ molecules.", "Our list of phases has no other structure of this formula, so none was compared.", "The gap in r²SCAN is typically 20 to 30% too narrow, by our tests."], "structure": {"cell": {"a": 12.523, "b": 8.674, "c": 7.582, "beta": 113.76}, "sites": [["Na", "2a", 0, 0, 0], ["Na", "2a", 0, 0.3972, 0], ["Na", "2b", 0, 0.263, 0.5], ["Na", "2b", 0, 0.8555, 0.5], ["Be", "4c", 0.1805, 0.4866, 0.7985], ["Be", "4c", 0.188, 0.7652, 0.3004], ["Be", "4c", 0.2163, 0.0172, 0.8048], ["Be", "4c", 0.2237, 0.2348, 0.3047], ["B", "4c", 0.2104, 0.7539, 0.9749], ["B", "4c", 0.2258, 0.4958, 0.4844], ["O", "4c", 0.1993, 0.6751, 0.8118], ["O", "4c", 0.2048, 0.6739, 0.1268], ["O", "4c", 0.2205, 0.4139, 0.6354], ["O", "4c", 0.2244, 0.6529, 0.4859], ["O", "4c", 0.2328, 0.9099, 0.991], ["O", "4c", 0.2381, 0.4198, 0.3351], ["F", "4c", 0.0543, 0.4416, 0.7532], ["F", "4c", 0.0642, 0.8259, 0.247], ["F", "4c", 0.0888, 0.0594, 0.6938], ["F", "4c", 0.0963, 0.196, 0.1872]], "relaxed_in": "r²SCAN", "before_relaxation": {"source": "a measured one from the Crystallography Open Database", "space_group": "C2", "cell": {"a": 12.643, "b": 8.729, "c": 7.591, "beta": 113.6}, "sites": [["Na", "2a", 0, 0, 0], ["Na", "2a", 0, 0.403, 0], ["Na", "2b", 0, 0.2579, 0.5], ["Na", "2b", 0, 0.839, 0.5], ["Be", "4c", 0.185, 0.486, 0.799], ["Be", "4c", 0.196, 0.757, 0.299], ["Be", "4c", 0.216, 0.01, 0.805], ["Be", "4c", 0.22, 0.233, 0.303], ["B", "4c", 0.213, 0.752, 0.977], ["B", "4c", 0.224, 0.498, 0.489], ["O", "4c", 0.2043, 0.672, 0.819], ["O", "4c", 0.2096, 0.674, 0.129], ["O", "4c", 0.2233, 0.414, 0.638], ["O", "4c", 0.2276, 0.653, 0.486], ["O", "4c", 0.2353, 0.908, 0.991], ["O", "4c", 0.239, 0.42, 0.338], ["F", "4c", 0.0575, 0.444, 0.755], ["F", "4c", 0.0656, 0.822, 0.241], ["F", "4c", 0.0879, 0.053, 0.695], ["F", "4c", 0.0946, 0.2, 0.19]]}}, "values": {"formation_energy_eV_per_atom": -2.99, "energy_above_hull_meV_per_atom": 6, "cohesive_energy_eV_per_atom": 5.78, "band_gap_eV": 6.8, "gap_is_direct": true, "least_direct_gap_eV": 6.8, "density_g_per_cm3": 2.43, "volume_Å3_per_atom": 10.47, "magnetic_order": "none", "dimensions_of_bonding": 3, "is_polar": true, "nearest_neighbours_Å": {"B–O": 1.36, "Be–F": 1.52, "Na–F": 2.23}, "neighbours": {"Na1": "6 F (2 at 2.23, 2 at 2.28 and 2 at 3.00 Å) and 2 O at 3.05 Å [2 more O at 3.56 Å]", "Na2": "4 F at 2.27 Å and 2 O at 3.05 Å [4 more O at 3.32 to 3.36 Å]", "Na3": "6 F (2 at 2.28, 2 at 2.34 and 2 at 3.12 Å) and 2 O at 2.85 Å", "Na4": "4 F (2 at 2.28 and 2 at 2.37 Å), 4 O (2 at 3.05 and 2 at 3.08 Å) and 2 Be at 3.10 Å [2 more O at 3.35 Å]", "Be1, Be2, Be3 and Be4": "1 F at 1.52 to 1.53 Å and 3 O at 1.62 to 1.67 Å [BeFO₃ tetrahedron, angles 107 to 114°]", "B1 and B2": "3 O at 1.36 to 1.38 Å", "O1, O3 and O5": "1 B at 1.37 to 1.38 Å, 2 Be at 1.63 to 1.67 Å and 1 Na at 2.85 to 3.08 Å", "O2 and O4": "1 B at 1.36 to 1.37 Å and 2 Be at 1.62 to 1.64 Å", "O6": "1 B at 1.37 Å, 2 Be at 1.62 and 1.63 Å and 2 Na at 3.05 Å", "F1 and F2": "1 Be at 1.53 Å and 2 Na at 2.27 to 2.37 Å", "F3 and F4": "1 Be at 1.52 Å and 3 Na (2 at 2.23 to 2.28 and 1 at 3.00 to 3.12 Å)"}, "shortest_distances_of_other_pairs_Å": {"Be–Be": 2.73, "Na–Na": 3.45}, "lowest_mixture_of_other_formulas": [{"formula": "Be2(BO3)F", "space_group": "R-3c", "share_of_atoms": 0.778, "formation_energy_eV_per_atom": -3.008, "structure_is_from": "the Materials Project"}, {"formula": "NaF", "space_group": "Fm-3m", "share_of_atoms": 0.222, "formation_energy_eV_per_atom": -2.951, "structure_is_from": "the Materials Project"}], "energy_above_that_mixture_meV_per_atom": 6}, "measured": ["Measured at an unlisted temperature: a = 12.643 Å, b = 8.729 Å, c = 7.591 Å and β = 113.60° (Mei et al., Materials Research Bulletin, 1994; COD 1511456). The relaxed volume is 1.8% smaller. In the measured cell, the relaxed fractional coordinates put every atom within 0.13 Å of its measured place. One Be atom's nearest F in the measured crystal lies at 1.63 Å, and in the relaxed one those two lie 1.53 Å apart. Either the calculation or the measurement may be at fault, since published coordinates are often much less sure than the cell.", "Measured: volume 10.66 Å³/atom (diffraction)."], "notes_on_the_results": {"notes": ["Through their 2 O and 6 F, Na1 and Na3 each share edges with 5 Na and 2 Be, and corners with 6 Be and 2 B. Through its 2 O and 4 F, Na2 shares edges with 3 Na and 2 Be, and corners with 2 Na (Na–O–Na 149°), 4 Be and 2 B. Through its 4 O and 4 F, Na4 shares edges with 3 Na and 4 Be, and corners with 2 Na, 4 Be and 4 B. Through its 3 O and 1 F, Be1 shares an edge with 1 Na, and corners with 3 Na, 3 Be (Be–O–Be 113 to 118°) and 3 B. Through its 3 O and 1 F, Be2 shares corners with 3 Na, 3 Be (Be–O–Be 114 to 118°) and 3 B. Through their 3 O and 1 F, Be3 and Be4 each share edges with 2 Na, and corners with 2 Na, 3 Be (Be–O–Be 113 to 118°) and 3 B. Through its 3 O, B1 shares corners with 2 Na and 6 Be. Through its 3 O, B2 shares corners with 3 Na and 6 Be.", "The relaxed crystal is itself among the listed phases, one from the Materials Project, and the Materials Project or the COD lists a sample in its space group.", "No moments survive from a start with parallel spins.", "The band gap is direct, at Γ."]}, "run_times": {"relaxation_and_ground_state": ["The learned potential PET-MAD, first guess at the structure, which DFT may not use (36 atoms): 18 s on 4 vCPUs (Intel Xeon).", "r²SCAN single point, 2 runs (36 atoms): 10 s (24 k-points, spin-polarised) and 25 s (120 k-points) on 16 vCPUs (AMD EPYC).", "r²SCAN relaxation (36 atoms, 24 k-points, 5 steps): 14 s on 16 vCPUs (AMD EPYC).", "r²SCAN single point with band energies, 2 runs (36 atoms, 24 k-points): 12 s (bands at 15 k-points) and 21 s (bands at 62 k-points) on 16 vCPUs (AMD EPYC).", "Together these used 23 vCPU-minutes."]}}